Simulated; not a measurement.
{"material": "In₀.₂₅Al₀.₆₈₇₅Ga₀.₀₆₂₅N/Al₀.₂₅Ga₀.₇₅N on GaN(10−10)", "family": "junctions of wurtzite nitrides and oxides", "design": {"substrate": "GaN", "face": "10-10", "first": "In0.25Al0.6875Ga0.0625N", "second": "Al0.25Ga0.75N"}, "junction": "In₀.₂₅Al₀.₆₈₇₅Ga₀.₀₆₂₅N/Al₀.₂₅Ga₀.₇₅N on GaN(10−10)", "substrate": "GaN", "face": "10-10", "method": "VASP 6.6.1, with our DFT code for larger cells. Each layer is strained to the substrate's lattice and relaxed in r²SCAN+rVV10. Its band edges are HSE06's, plus the shift that spin–orbit coupling gives the valence edge in r²SCAN. A superlattice of the two, relaxed in r²SCAN, lines them up. An alloy's conduction edge is the centre of its lowest unfolded valley. For the first layer, our DFT code then relaxed the small cell and several random ones of 256 atoms in r²SCAN+rVV10, under the same strain, and calculated their levels in HSE06. The random cells' mean edges take the place of the small cell's. They are lined up with that cell by the mean potential at their atoms. The two programs' energies are matched at the small cell's highest filled and lowest empty levels, and our DFT code's unfolded weights are scaled to match VASP's in the small cell. The superlattice, the spin–orbit shift and the structures that are shown are the small cell's.", "check_against_measurements": {"summary": "Against ten measured wurtzite junctions, all with GaN or ZnO as one side, changes in the barrier for holes were worse than predicting none. That comes from ScAlN on GaN, which missed a second-hand value (Jin et al., 2020, as quoted by Lonergan et al., 2026) by 0.79 eV. Our DFT code gives the same barrier within 0.01, and the cause is unchecked. Scandium was left out of these rules after that was seen. The other nine missed by 0.07 on average, where their measured barriers average only 0.11 and none is over 0.25, so they miss the bar too. Of four barriers for electrons, two came out at about half the measured value, and one at over twice it. Larger barriers are unchecked, and the gaps weren't scored.", "properties": {"barrier for electrons": {"bar": "missed, with only four measured junctions against the six needed, which were 0.18 eV off on barriers that average 0.33", "least_change_taken_as_resolved": "0.35 eV"}, "barrier for holes": {"bar": "missed, with an error in a change of 0.25 eV, or 0.09 without one junction with scandium, where predicting no change has 0.17 and the bar is half of that", "least_change_taken_as_resolved": "0.35 eV"}}, "failed": {"barrier for holes, counting one junction with scandium, which was then left out of the family": "an error in a change of 0.25 eV, against a bar of 0.09 and 0.17 for predicting no change"}}, "limits": "The atoms are at rest and the interfaces abrupt. Each layer is taken as coherent and uniform, whether or not it could be grown so. This method's gaps are mostly too small, by up to about 0.3 eV in cubic III–V compounds, 0.5 in cubic II–VI ones and 0.9 in ZnO, so it can close a narrow gap that is really open. In the first layer, the small cell lines indium up in a chain, which tends to lift and split its top valence levels. That is why the edges are from larger cells. The splitting and the structures that are shown, the superlattice's too, have the chain, and aren't the random alloy's. The random cells' standard errors are only from the scatter between them, and their edges aren't known to have converged with their size. In the first layer, the highest level of some random cells is a tail state with little of Γ's weight, and their band itself lies lower. The alloy of the second layer has only its small cell. An alloy's small cell can split its top valence bands without any strain, which lifts its valence edge. The small cell also mixes the valleys, so the conduction edge can lie 0.3 eV or more above the cell's lowest level, and is then uncertain by about 0.1. The check against measurements was made without the larger cells, so it doesn't test that step.", "definition": "A barrier is the step in energy that a carrier meets in passing from the first layer into the second, as the mean of the superlattice's two interfaces. For electrons it is the second layer's conduction edge less the first's, and for holes the first layer's valence edge less the second's.", "barriers_eV": {"HSE06": {"electrons": 0.285, "holes": -0.142}, "HSE06 with spin–orbit coupling": {"electrons": 0.285, "holes": -0.142}}, "alignment_as_calculated": "of type II, with electrons in the first layer and holes in the second, whose edges lie 3.34 eV apart, though its smaller barrier is near enough to zero for the method's error to change the type", "first_layer": {"material": "In0.25Al0.6875Ga0.0625N", "cell": "one special quasirandom structure of 32 atoms, and 6 random cells of 256 for its edges", "unstrained_a_by_Vegards_law_A": 3.217, "mean_strain_in_plane_percent": -0.43, "strain_along_growth_axis_percent": 0.26, "mean_tensile_stress_in_plane_GPa": -2.2, "mean_bond_lengths_A": {"Al–N": 1.908, "Ga–N": 1.962, "In–N": 2.103}, "band_gap_eV": {"HSE06": 3.476, "HSE06 with spin–orbit coupling": 3.477}, "standard_errors_of_the_random_cells_mean_eV": {"valence_edge": 0.009, "conduction_edge": 0.004, "gap": 0.012}, "small_cells_HSE06_valleys_above_its_own_conduction_edge_eV": {"Γ": [0.0], "U": [1.91, 1.9, 1.87], "K": [2.4], "M": [2.71, 2.75, 2.65]}, "small_cells_r2SCAN_splitting_of_top_two_valence_bands_by_strain_and_its_low_symmetry_eV": 0.082, "small_cells_own_highest_level_above_the_valence_edge_eV": 0.001, "structure_before_relaxing": {"cell_A": [[10.362, 0.0, 0.0], [0.0, 6.364, 0.0], [0.0, -3.182, 5.586]], "symbols": ["In", "N", "Al", "N", "In", "N", "Al", "N", "Al", "N", "Al", "N", "Al", "N", "Al", "N", "Al", "N", "Al", "N", "Al", "N", "Al", "N", "In", "N", "Ga", "N", "Al", "N", "In", "N"], "positions_A": [[1.295, 0.0, 1.862], [3.238, 0.0, 1.862], [3.886, 1.591, 0.931], [0.648, 1.591, 0.931], [1.295, -1.591, 4.655], [3.238, -1.591, 4.655], [3.886, 0.0, 3.724], [0.648, 0.0, 3.724], [1.295, 3.182, 1.862], [3.238, 3.182, 1.862], [3.886, 4.773, 0.931], [0.648, 4.773, 0.931], [1.295, 1.591, 4.655], [3.238, 1.591, 4.655], [3.886, 3.182, 3.724], [0.648, 3.182, 3.724], [6.476, 0.0, 1.862], [8.419, 0.0, 1.862], [9.067, 1.591, 0.931], [5.829, 1.591, 0.931], [6.476, -1.591, 4.655], [8.419, -1.591, 4.655], [9.067, 0.0, 3.724], [5.829, 0.0, 3.724], [6.476, 3.182, 1.862], [8.419, 3.182, 1.862], [9.067, 4.773, 0.931], [5.829, 4.773, 0.931], [6.476, 1.591, 4.655], [8.419, 1.591, 4.655], [9.067, 3.182, 3.724], [5.829, 3.182, 3.724]]}, "structure_after_relaxing": {"cell_A": [[10.362, 0.0, 0.0], [0.0, 6.364, 0.0], [0.0, -3.182, 5.587]], "symbols": ["In", "N", "Al", "N", "In", "N", "Al", "N", "Al", "N", "Al", "N", "Al", "N", "Al", "N", "Al", "N", "Al", "N", "Al", "N", "Al", "N", "In", "N", "Ga", "N", "Al", "N", "In", "N"], "positions_A": [[1.288, 0.013, 1.899], [3.425, -0.001, 1.881], [3.947, 1.57, 0.923], [0.518, 1.721, 0.997], [1.342, -1.533, 4.673], [3.466, -1.579, 4.656], [3.977, 0.003, 3.718], [0.449, 0.156, 3.812], [1.335, 3.171, 1.827], [3.296, 3.166, 1.84], [3.882, 4.776, 0.906], [0.69, 4.661, 0.835], [1.335, 1.567, 4.647], [3.264, 1.551, 4.649], [3.873, 3.156, 3.731], [0.87, 3.066, 3.638], [6.443, -0.006, 1.842], [8.389, 0.025, 1.881], [9.004, 1.599, 0.923], [5.808, 1.464, 0.863], [6.412, -1.598, 4.674], [8.326, -1.49, 4.736], [8.928, 0.014, 3.753], [5.872, 0.001, 3.708], [6.422, 3.197, 1.868], [8.507, 3.166, 1.756], [9.062, 4.767, 0.897], [5.755, 4.901, 0.848], [6.402, 1.589, 4.675], [8.275, 1.486, 4.711], [9.099, 3.164, 3.749], [5.769, 3.169, 3.868]]}}, "second_layer": {"material": "Al0.25Ga0.75N", "cell": "one special quasirandom structure of 32 atoms", "unstrained_a_by_Vegards_law_A": 3.162, "mean_strain_in_plane_percent": 0.83, "strain_along_growth_axis_percent": -0.52, "mean_tensile_stress_in_plane_GPa": 3.3, "mean_bond_lengths_A": {"Al–N": 1.901, "Ga–N": 1.952}, "band_gap_eV": {"HSE06": 3.619, "HSE06 with spin–orbit coupling": 3.62}, "HSE06_valleys_above_conduction_edge_eV": {"Γ": [0.0], "U": [1.88, 1.83, 1.87], "K": [2.56], "M": [2.9, 2.68, 2.88]}, "r2SCAN_splitting_of_top_two_valence_bands_by_strain_and_the_cells_low_symmetry_eV": 0.078, "structure_before_relaxing": {"cell_A": [[10.362, 0.0, 0.0], [0.0, 6.364, 0.0], [0.0, -3.182, 5.45]], "symbols": ["Al", "N", "Ga", "N", "Ga", "N", "Al", "N", "Ga", "N", "Ga", "N", "Ga", "N", "Ga", "N", "Ga", "N", "Ga", "N", "Ga", "N", "Ga", "N", "Al", "N", "Ga", "N", "Al", "N", "Ga", "N"], "positions_A": [[1.295, 0.0, 1.817], [3.238, 0.0, 1.817], [3.886, 1.591, 0.908], [0.648, 1.591, 0.908], [1.295, -1.591, 4.541], [3.238, -1.591, 4.541], [3.886, 0.0, 3.633], [0.648, 0.0, 3.633], [1.295, 3.182, 1.817], [3.238, 3.182, 1.817], [3.886, 4.773, 0.908], [0.648, 4.773, 0.908], [1.295, 1.591, 4.541], [3.238, 1.591, 4.541], [3.886, 3.182, 3.633], [0.648, 3.182, 3.633], [6.476, 0.0, 1.817], [8.419, 0.0, 1.817], [9.067, 1.591, 0.908], [5.829, 1.591, 0.908], [6.476, -1.591, 4.541], [8.419, -1.591, 4.541], [9.067, 0.0, 3.633], [5.829, 0.0, 3.633], [6.476, 3.182, 1.817], [8.419, 3.182, 1.817], [9.067, 4.773, 0.908], [5.829, 4.773, 0.908], [6.476, 1.591, 4.541], [8.419, 1.591, 4.541], [9.067, 3.182, 3.633], [5.829, 3.182, 3.633]]}, "structure_after_relaxing": {"cell_A": [[10.362, 0.0, 0.0], [0.0, 6.364, 0.0], [0.0, -3.182, 5.448]], "symbols": ["Al", "N", "Ga", "N", "Ga", "N", "Al", "N", "Ga", "N", "Ga", "N", "Ga", "N", "Ga", "N", "Ga", "N", "Ga", "N", "Ga", "N", "Ga", "N", "Al", "N", "Ga", "N", "Al", "N", "Ga", "N"], "positions_A": [[1.299, -0.002, 1.817], [3.214, -0.004, 1.849], [3.884, 1.586, 0.914], [0.673, 1.555, 0.934], [1.302, -1.59, 4.536], [3.271, -1.56, 4.512], [3.881, 0.002, 3.628], [0.667, 0.002, 3.599], [1.292, 3.184, 1.814], [3.243, 3.184, 1.812], [3.894, 4.776, 0.911], [0.664, 4.809, 0.931], [1.304, 1.589, 4.538], [3.265, 1.558, 4.515], [3.906, 3.179, 3.634], [0.641, 3.179, 3.64], [6.465, 0.0, 1.82], [8.416, 0.0, 1.811], [9.066, 1.593, 0.913], [5.843, 1.625, 0.935], [6.463, -1.582, 4.536], [8.422, -1.586, 4.534], [9.067, 0.007, 3.634], [5.787, 0.037, 3.655], [6.47, 3.184, 1.815], [8.374, 3.182, 1.806], [9.056, 4.771, 0.906], [5.864, 4.74, 0.897], [6.456, 1.585, 4.538], [8.363, 1.585, 4.534], [9.044, 3.175, 3.633], [5.874, 3.148, 3.619]]}}, "superlattice_before_relaxing": {"cell_A": [[10.362, 0.0, 0.0], [0.0, 6.364, 0.0], [0.0, 0.0, 22.07]], "symbols": ["In", "N", "Al", "N", "In", "N", "Al", "N", "Al", "N", "Al", "N", "Al", "N", "Al", "N", "Al", "N", "Al", "N", "Al", "N", "Al", "N", "In", "N", "Ga", "N", "Al", "N", "In", "N", "In", "N", "Al", "N", "In", "N", "Al", "N", "Al", "N", "Al", "N", "Al", "N", "Al", "N", "Al", "N", "Al", "N", "Al", "N", "Al", "N", "In", "N", "Ga", "N", "Al", "N", "In", "N", "Al", "N", "Ga", "N", "Ga", "N", "Al", "N", "Ga", "N", "Ga", "N", "Ga", "N", "Ga", "N", "Ga", "N", "Ga", "N", "Ga", "N", "Ga", "N", "Al", "N", "Ga", "N", "Al", "N", "Ga", "N", "Al", "N", "Ga", "N", "Ga", "N", "Al", "N", "Ga", "N", "Ga", "N", "Ga", "N", "Ga", "N", "Ga", "N", "Ga", "N", "Ga", "N", "Ga", "N", "Al", "N", "Ga", "N", "Al", "N", "Ga", "N"], "positions_A": [[1.288, 0.013, 1.899], [3.425, 6.363, 1.881], [3.947, 1.57, 0.923], [0.518, 1.721, 0.997], [1.342, 4.831, 4.673], [3.466, 4.785, 4.656], [3.977, 0.003, 3.718], [0.449, 0.156, 3.812], [1.335, 3.171, 1.827], [3.296, 3.166, 1.84], [3.882, 4.776, 0.906], [0.69, 4.661, 0.835], [1.335, 1.567, 4.647], [3.264, 1.551, 4.649], [3.873, 3.156, 3.731], [0.87, 3.066, 3.638], [6.443, 6.358, 1.842], [8.389, 0.025, 1.881], [9.004, 1.599, 0.923], [5.808, 1.464, 0.863], [6.412, 4.766, 4.674], [8.326, 4.874, 4.736], [8.928, 0.014, 3.753], [5.872, 0.001, 3.708], [6.422, 3.197, 1.868], [8.507, 3.166, 1.756], [9.062, 4.767, 0.897], [5.755, 4.901, 0.848], [6.402, 1.589, 4.675], [8.275, 1.486, 4.711], [9.099, 3.164, 3.749], [5.769, 3.169, 3.868], [1.288, 3.195, 7.486], [3.425, 3.181, 7.468], [3.947, 4.752, 6.509], [0.518, 4.903, 6.583], [1.342, 1.649, 10.26], [3.466, 1.603, 10.243], [3.977, 3.185, 9.305], [0.449, 3.338, 9.399], [1.335, 6.353, 7.414], [3.296, 6.348, 7.427], [3.882, 1.594, 6.492], [0.69, 1.479, 6.422], [1.335, 4.749, 10.234], [3.264, 4.733, 10.236], [3.873, 6.338, 9.318], [0.87, 6.248, 9.225], [6.443, 3.176, 7.429], [8.389, 3.207, 7.467], [9.004, 4.781, 6.51], [5.808, 4.646, 6.45], [6.412, 1.584, 10.26], [8.326, 1.692, 10.322], [8.928, 3.196, 9.34], [5.872, 3.183, 9.295], [6.422, 0.015, 7.455], [8.507, 6.348, 7.343], [9.062, 1.585, 6.484], [5.755, 1.719, 6.435], [6.402, 4.771, 10.262], [8.275, 4.668, 10.298], [9.099, 6.346, 9.336], [5.769, 6.351, 9.455], [1.299, 6.362, 12.99], [3.214, 6.36, 13.022], [3.884, 1.586, 12.087], [0.673, 1.555, 12.107], [1.302, 4.774, 15.71], [3.271, 4.804, 15.686], [3.881, 0.002, 14.801], [0.667, 0.002, 14.773], [1.292, 3.184, 12.987], [3.243, 3.184, 12.986], [3.894, 4.776, 12.085], [0.664, 4.809, 12.105], [1.304, 1.589, 15.712], [3.265, 1.558, 15.689], [3.906, 3.179, 14.807], [0.641, 3.179, 14.813], [6.465, 0.0, 12.993], [8.416, 0.0, 12.985], [9.066, 1.593, 12.087], [5.843, 1.625, 12.109], [6.463, 4.782, 15.709], [8.422, 4.778, 15.707], [9.067, 0.007, 14.808], [5.787, 0.037, 14.828], [6.47, 3.184, 12.988], [8.374, 3.182, 12.98], [9.056, 4.771, 12.079], [5.864, 4.74, 12.07], [6.456, 1.585, 15.711], [8.363, 1.585, 15.708], [9.044, 3.175, 14.806], [5.874, 3.148, 14.792], [1.299, 3.18, 18.439], [3.214, 3.178, 18.471], [3.884, 4.768, 17.536], [0.673, 4.737, 17.555], [1.302, 1.592, 21.158], [3.271, 1.622, 21.134], [3.881, 3.184, 20.249], [0.667, 3.184, 20.221], [1.292, 0.002, 18.435], [3.243, 0.002, 18.434], [3.894, 1.594, 17.533], [0.664, 1.627, 17.553], [1.304, 4.771, 21.16], [3.265, 4.74, 21.137], [3.906, 6.361, 20.256], [0.641, 6.361, 20.262], [6.465, 3.182, 18.442], [8.416, 3.182, 18.433], [9.066, 4.775, 17.535], [5.843, 4.807, 17.557], [6.463, 1.6, 21.157], [8.422, 1.596, 21.155], [9.067, 3.189, 20.256], [5.787, 3.219, 20.276], [6.47, 0.002, 18.437], [8.374, 6.364, 18.428], [9.056, 1.589, 17.527], [5.864, 1.558, 17.518], [6.456, 4.767, 21.159], [8.363, 4.767, 21.156], [9.044, 6.357, 20.254], [5.874, 6.33, 20.24]]}, "superlattice_after_relaxing": {"cell_A": [[10.362, 0.0, 0.0], [0.0, 6.364, 0.0], [0.0, 0.0, 22.07]], "symbols": ["In", "N", "Al", "N", "In", "N", "Al", "N", "Al", "N", "Al", "N", "Al", "N", "Al", "N", "Al", "N", "Al", "N", "Al", "N", "Al", "N", "In", "N", "Ga", "N", "Al", "N", "In", "N", "In", "N", "Al", "N", "In", "N", "Al", "N", "Al", "N", "Al", "N", "Al", "N", "Al", "N", "Al", "N", "Al", "N", "Al", "N", "Al", "N", "In", "N", "Ga", "N", "Al", "N", "In", "N", "Al", "N", "Ga", "N", "Ga", "N", "Al", "N", "Ga", "N", "Ga", "N", "Ga", "N", "Ga", "N", "Ga", "N", "Ga", "N", "Ga", "N", "Ga", "N", "Al", "N", "Ga", "N", "Al", "N", "Ga", "N", "Al", "N", "Ga", "N", "Ga", "N", "Al", "N", "Ga", "N", "Ga", "N", "Ga", "N", "Ga", "N", "Ga", "N", "Ga", "N", "Ga", "N", "Ga", "N", "Al", "N", "Ga", "N", "Al", "N", "Ga", "N"], "positions_A": [[1.3, 0.025, 1.861], [3.431, 6.359, 1.913], [3.904, 1.571, 0.952], [0.602, 1.722, 0.852], [1.346, 4.809, 4.647], [3.473, 4.782, 4.653], [3.986, 0.003, 3.732], [0.472, 0.152, 3.79], [1.357, 3.151, 1.805], [3.315, 3.176, 1.869], [3.912, 4.785, 0.954], [0.659, 4.639, 0.898], [1.346, 1.56, 4.641], [3.276, 1.553, 4.649], [3.892, 3.156, 3.739], [0.867, 3.038, 3.612], [6.46, 6.363, 1.859], [8.41, 0.04, 1.889], [9.073, 1.578, 0.903], [5.769, 1.442, 0.887], [6.428, 4.769, 4.672], [8.343, 4.871, 4.721], [8.95, 0.016, 3.752], [5.883, 0.001, 3.717], [6.427, 3.183, 1.85], [8.518, 3.146, 1.704], [9.065, 4.789, 0.901], [5.793, 4.919, 0.845], [6.419, 1.586, 4.678], [8.292, 1.487, 4.704], [9.098, 3.16, 3.716], [5.792, 3.17, 3.865], [1.289, 3.191, 7.508], [3.425, 3.183, 7.435], [3.953, 4.753, 6.494], [0.533, 4.893, 6.571], [1.338, 1.623, 10.3], [3.455, 1.609, 10.153], [3.975, 3.191, 9.257], [0.46, 3.329, 9.445], [1.341, 6.352, 7.401], [3.308, 6.348, 7.405], [3.891, 1.596, 6.481], [0.698, 1.482, 6.418], [1.324, 4.778, 10.242], [3.245, 4.735, 10.151], [3.874, 6.339, 9.284], [0.86, 6.255, 9.207], [6.456, 3.178, 7.418], [8.405, 3.211, 7.455], [9.017, 4.782, 6.496], [5.818, 4.652, 6.449], [6.411, 1.618, 10.26], [8.317, 1.709, 10.27], [8.941, 3.205, 9.321], [5.87, 3.19, 9.27], [6.421, 0.013, 7.48], [8.507, 6.344, 7.333], [9.072, 1.583, 6.477], [5.768, 1.714, 6.438], [6.414, 4.74, 10.273], [8.285, 4.657, 10.292], [9.096, 6.344, 9.331], [5.773, 6.348, 9.507], [1.279, 6.359, 13.024], [3.204, 6.37, 12.995], [3.925, 1.59, 12.061], [0.587, 1.558, 12.261], [1.298, 4.779, 15.735], [3.267, 4.806, 15.689], [3.871, 0.003, 14.79], [0.656, -0.012, 14.798], [1.267, 3.213, 13.01], [3.224, 3.179, 12.955], [3.865, 4.774, 12.037], [0.684, 4.84, 12.044], [1.293, 1.588, 15.712], [3.256, 1.557, 15.689], [3.889, 3.18, 14.796], [0.634, 3.197, 14.836], [6.445, -0.005, 12.973], [8.396, -0.009, 12.974], [8.996, 1.622, 12.104], [5.874, 1.645, 12.077], [6.449, 4.78, 15.705], [8.407, 4.784, 15.723], [9.053, 0.004, 14.806], [5.775, 0.038, 14.815], [6.456, 3.191, 12.998], [8.356, 3.206, 13.019], [9.048, 4.756, 12.073], [5.824, 4.721, 12.074], [6.443, 1.586, 15.707], [8.353, 1.584, 15.712], [9.034, 3.182, 14.829], [5.854, 3.146, 14.792], [1.298, 3.18, 18.431], [3.216, 3.178, 18.5], [3.881, 4.769, 17.551], [0.668, 4.74, 17.569], [1.304, 1.614, 21.136], [3.279, 1.621, 21.222], [3.881, 3.181, 20.296], [0.662, 3.185, 20.187], [1.288, 0.002, 18.447], [3.239, 0.002, 18.462], [3.887, 1.593, 17.544], [0.661, 1.624, 17.554], [1.315, 4.743, 21.15], [3.283, 4.737, 21.225], [3.903, 6.361, 20.295], [0.65, 6.355, 20.281], [6.456, 3.18, 18.453], [8.408, 3.178, 18.451], [9.059, 4.774, 17.55], [5.838, 4.803, 17.554], [6.463, 1.566, 21.153], [8.428, 1.578, 21.204], [9.059, 3.18, 20.281], [5.79, 3.213, 20.301], [6.465, 0.002, 18.42], [8.372, 6.368, 18.434], [9.05, 1.59, 17.533], [5.856, 1.56, 17.512], [6.443, 4.797, 21.15], [8.353, 4.779, 21.159], [9.044, 6.36, 20.259], [5.865, 6.33, 20.199]]}, "run_times": ["r²SCAN+rVV10 relaxation of the 32-atom cell in our DFT code (32 atoms): 18 s on 16 vCPUs (Intel Xeon).", "HSE06 levels of the 32-atom cell in our DFT code (32 atoms): 24 s on 16 vCPUs (Intel Xeon).", "r²SCAN+rVV10 relaxation of a random cell of 256 atoms in our DFT code, 6 runs (256 atoms): 150 to 342 s each on 32 vCPUs (AMD EPYC, Intel Xeon).", "HSE06 levels of a random cell of 256 atoms in our DFT code, 6 runs (256 atoms): 122 to 238 s each on 32 vCPUs (AMD EPYC, Intel Xeon)."]}